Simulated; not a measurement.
{"formula": "C18H14ClF3O2", "space_group": "P2_1", "property": "band gap", "method": {"name": "HSE06, without phonons or spin–orbit coupling, but for the values that name the coupling", "program": "dft", "known_error": "In our tests on crystals of molecules or rare-gas atoms, HSE06's gap was 2 to 4.6 eV narrower than our G₀W₀'s and 3.8 narrower than one measured band gap, though 0.3 above one edge of absorption."}, "notes": ["Coordinates of k are in the reciprocal axes of the conventional cell."], "values": {"band_gap_eV": 4.55, "gap_type": "direct", "valence_top_at": "zone-boundary point k = (0.5, 0, 0)", "conduction_bottom_at": "zone-boundary point k = (0.5, 0, 0)", "least_direct_gap_eV": 4.55, "band_gap_with_spin_orbit_eV": 4.55}, "structure": {"cell": {"a": 6.119, "b": 7.292, "c": 17.195, "beta": 94.47}, "sites": [["C", "2a", 0.0061, 0, 0.4324], ["C", "2a", -0.0057, 0.4675, 0.7133], ["C", "2a", 0.0529, 0.7857, 0.2469], ["C", "2a", 0.0732, 0.6329, 0.9158], ["C", "2a", 0.0865, 0.6278, 0.7688], ["C", "2a", 0.0961, 0.4834, 0.4986], ["C", "2a", 0.0979, 0.4397, 0.638], ["C", "2a", 0.1477, 0.1955, 0.2424], ["C", "2a", 0.1734, 0.6042, 0.9903], ["C", "2a", 0.182, 0.5872, 0.8503], ["C", "2a", 0.2319, 0.7603, 0.7269], ["C", "2a", 0.3037, 0.4056, 0.5007], ["C", "2a", 0.3065, 0.3618, 0.6387], ["C", "2a", 0.3842, 0.531, 0.0013], ["C", "2a", 0.3912, 0.5107, 0.8609], ["C", "2a", 0.4099, 0.3443, 0.5702], ["C", "2a", 0.4976, 0.5052, 0.0809], ["C", "2a", 0.4901, 0.4829, 0.9351], ["H", "2a", 0.0154, 0.5311, 0.4439], ["H", "2a", 0.0885, 0.1946, 0.0908], ["H", "2a", 0.0873, 0.6428, 0.0407], ["H", "2a", 0.1671, 0.062, 0.4332], ["H", "2a", 0.154, 0.8024, 0.6703], ["H", "2a", 0.2635, 0.8808, 0.7633], ["H", "2a", 0.4091, 0.5714, 0.1258], ["H", "2a", 0.3883, 0.6961, 0.7177], ["H", "2a", 0.3463, 0.9249, 0.0577], ["H", "2a", 0.3919, 0.3156, 0.6927], ["H", "2a", 0.3362, 0.061, 0.9166], ["H", "2a", 0.4283, 0.7844, 0.4292], ["H", "2a", 0.4882, 0.8597, 0.9044], ["H", "2a", 0.4791, 0.4748, 0.8107], ["O", "2a", 0.2168, 0.0626, 0.2963], ["O", "2a", 0.2541, 0.319, 0.2208], ["Cl", "2a", 0.4341, 0.3811, 0.4153], ["F", "2a", 0.1302, 0.1929, 0.7753], ["F", "2a", 0.1635, 0.8112, 0.1833], ["F", "2a", 0.1777, 0.6786, 0.2961]], "relaxed_in": "r²SCAN+rVV10", "starting_structure": "a measured one from the Crystallography Open Database"}, "ground_state": {"method": "r²SCAN+rVV10", "program": "dft", "energy_above_hull_meV_per_atom": 232, "band_gap_eV": 3.77, "magnetic_order": "none"}, "notes_on_the_results": {"notes": ["The conduction bands are as low at the zone-boundary point k = (0.5, 0, −0.5), to within 0.01 eV.", "Spin–orbit coupling doesn't change the gap in r²SCAN on this structure, and so is taken not to change HSE06's.", "The remaining notes are on the crystal's structure and ground state.", "Its volume ends 6% smaller than in the measured structure from which it began. The calculation leaves out thermal and zero-point expansion."]}, "run_times": {"this_property": ["HSE06 single point with band energies (76 atoms, 9 k-points, bands at 7 k-points): 2.4 min on 16 vCPUs (Intel Xeon).", "r²SCAN single point, 2 runs (76 atoms): 18 s (12 k-points) and 73 s (60 k-points) on 16 vCPUs (Intel Xeon).", "r²SCAN single point with band energies, 3 runs (76 atoms, 12 k-points): from 37 s (bands at 11 k-points) to 1.7 min (bands at 57 k-points) on 16 vCPUs (Intel Xeon), summing to 3.1 min.", "r²SCAN+SOC single point with band energies (76 atoms, 12 k-points, with a search for the band edges over many further k-points): 5.8 min on 16 vCPUs (Intel Xeon).", "Together these used 3.4 vCPU-hours.", "Of these, the runs added for a study of the band edges with spin–orbit coupling (methods run: r²SCAN, r²SCAN+SOC) used 2.8 vCPU-hours.", "A calculation may also rest on runs that weren't added for it."]}}